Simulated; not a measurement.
{"material": "amorphous SiO₂/largely crystalline HfO₂ with an oxide layer of 75% Gd and 25% Ca", "family": "dipole layers between amorphous silica and largely crystalline hafnia", "design": {"dopant": "Gd", "codopant": "Ca", "share": 25}, "added_cations_1e14_per_cm2": {"Ca": 1.81, "Gd": 5.44}, "method": "Learned potentials made this structure. NEP89 quenched the two films, and PET-MAD relaxed them, and then, with every mass set to 25 u, melted the middle of the stack at 5000 K, held it at 3200 K for 4.5 ps, cooled it to 1400 K in 9 ps and then to 100 K, and relaxed it. r²SCAN in VASP at 420 eV (PAW, Γ point, dipole correction) then relaxed it for up to 12 steps, towards 0.12 eV/Å. Atoms tagged 0 stayed where the potentials put them, and those tagged 2 moved as one body. A threshold shift is the vacuum step of a blank, which is the same stack with a layer of HfO₂, less this stack's. The learned potential is poor for open 4f shells, so it melted Y in place of Gd, and only the DFT relaxation tells the two apart. There Gd is trivalent, with its 4f electrons held in the core, so their levels are left out of the gap. Our DFT code has no PAW file of Eu, Gd or Yb with 4f in the core, so VASP calculated these cells. The undoped ones are our DFT code's.", "check_against_measurements": "This method missed its check: for six elements, differences between mean shifts were 0.32 V off, where 0.25 was allowed and predicting no change gives 0.44. That supports a large change's direction, and not its size. The other quantities are unchecked. No measured shift was compared for Ca. Measured with Gd alone, in other stacks: about −0.35 V from a cap of unknown dose, though +0.11 V without the gate's silicon overlayer (Caraveo-Frescas et al., Applied Physics Letters, 2012).", "limits": "There is no silicon channel, gate metal or fixed charge, and the layer was put at the interface by hand. The potentials have no explicit long-range electrostatics. PET-MAD's energies favour large dipoles more than r²SCAN's do, so it probably exaggerates differences between layers. The slab's free faces can set its gap. The melt's height is fixed by an assumed volume for each oxide, which the added thickness mostly repeats.", "note": "This is one small glass. Its step scatters from glass to glass by 0.6 to 1.2 V, depending on the layer, so only the mean of many is a prediction. A state's shares are of its weight inside VASP's PAW spheres, and another division would give other shares.", "zero_of_the_shifts": "The blank only adds HfO₂ to HfO₂, which should shift nothing, yet its vacuum step lies 0.26 ± 0.05 V from that of the stack with no layer, for an unknown cause. So the zero of these shifts is unsure by about that much, and those from the blank were mostly more negative than the measured ones.", "threshold_shift_of_all_cells_V": {"mean": -0.67, "standard_error": 0.079, "cells": 127, "mean_from_the_stack_with_no_layer": -0.409}, "r2SCAN": {"vacuum_step_hafnia_less_silica_eV": -0.762, "slab_gap_eV": 4.377, "highest_filled_state_shares": {"O": 0.88, "Si": 0.0, "Hf": 0.09, "Gd": 0.03, "Ca": 0.0}, "lowest_empty_state_shares": {"O": 0.3, "Si": 0.09, "Hf": 0.07, "Gd": 0.51, "Ca": 0.03}, "threshold_shift_V": -0.514, "largest_force_left_eV_per_angstrom": 0.091, "dopants": {"Ca": {"effective_coordination_number": 4.84, "oxygen_bond_angstrom": 2.414, "share_of_its_oxygens_on_Si": 0.5, "share_of_its_oxygens_on_Hf": 0.5}, "Gd": {"effective_coordination_number": 5.06, "oxygen_bond_angstrom": 2.254, "share_of_its_oxygens_on_Si": 0.65, "share_of_its_oxygens_on_Hf": 0.42}}, "Si_O_Si_bridges": 37, "oxygens_on_one_Si": 22, "O_O_bonds": 0}, "structure_from_the_learned_potentials": {"cell_angstrom": [10.5, 10.5, 29.0], "elements": "O O O O O O Si O Si Si Si O O O O O Si Si Si O O O O O O Si Si Si O O O Si O O O O Si O O O O Si O O O O Si Si O O Si Si O O Si O O O O O Si Si Si Si O O O Si O O O Si O O Hf O O Hf Hf Hf O O O Hf O O O O Hf O O O Hf O O Hf O O O O Hf O Hf O O Hf O O O O O O Hf Hf Hf O Hf Hf O O O Hf Hf O Hf O O O Hf O Hf O O O O O O O O Hf Hf O O Hf O O Gd O Gd O O Ca Ca O O O O Gd Gd Gd Gd O O", "tags": "0100011001001011101011011001110111101000011011110111000011000001101010102222111211211221221221212221112212222111221111111222111212112121212222111111111111111111111", "positions_angstrom": [[2.609, 7.785, 8.142], [10.272, 7.238, 13.344], [5.663, 5.964, 8.359], [4.306, 8.141, 6.194], [8.296, 1.01, 6.03], [7.574, 7.622, 12.231], [6.192, 1.81, 9.455], [8.242, 5.737, 7.354], [5.286, 4.387, 8.293], [8.565, 1.808, 16.465], [10.488, 8.053, 6.308], [6.395, 3.799, 7.283], [0.873, 5.107, 12.342], [2.153, 3.563, 5.574], [5.474, 3.352, 9.555], [1.471, 9.881, 8.963], [8.947, 3.472, 14.028], [8.825, 5.439, 5.868], [1.292, 8.261, 8.918], [3.838, 4.085, 7.631], [3.534, 9.364, 10.678], [10.401, 2.279, 19.673], [0.274, 1.742, 5.864], [7.524, 1.935, 10.296], [5.291, 4.804, 18.272], [6.728, 1.001, 6.361], [0.624, 3.317, 6.108], [9.914, 8.728, 13.949], [7.844, 6.944, 9.631], [0.01, 0.551, 10.701], [6.477, 1.127, 7.988], [4.861, 9.724, 9.89], [5.438, 9.842, 18.162], [5.882, 6.043, 10.999], [4.326, 1.23, 13.635], [6.797, 8.0, 7.378], [0.94, 3.524, 9.247], [1.538, 8.068, 5.79], [9.853, 0.628, 8.058], [2.889, 5.972, 6.118], [6.051, 10.086, 5.937], [2.34, 4.502, 11.725], [1.458, 1.98, 9.188], [4.785, 4.361, 5.214], [5.182, 0.795, 10.204], [2.052, 4.41, 10.088], [3.396, 2.579, 13.759], [0.519, 0.662, 9.183], [9.567, 6.902, 5.57], [10.084, 3.805, 10.099], [3.92, 10.34, 14.431], [6.746, 7.363, 10.878], [9.976, 4.324, 5.538], [4.895, 9.647, 8.258], [7.15, 6.618, 8.171], [6.222, 2.207, 5.377], [10.147, 1.335, 16.548], [0.952, 7.776, 10.414], [7.487, 4.775, 5.105], [0.604, 3.731, 7.662], [3.409, 4.463, 6.097], [5.507, 8.925, 6.94], [6.265, 3.812, 5.663], [0.434, 5.776, 13.816], [6.053, 8.731, 10.392], [0.049, 7.833, 7.96], [9.709, 4.87, 14.369], [2.859, 7.511, 6.558], [7.924, 3.715, 12.778], [9.984, 9.557, 5.959], [10.478, 9.88, 13.013], [9.77, 0.587, 6.451], [8.857, 3.602, 21.881], [1.864, 8.853, 21.888], [7.108, 10.266, 22.367], [3.608, 1.207, 23.895], [0.099, 4.751, 20.22], [8.61, 9.038, 16.475], [1.904, 8.546, 19.685], [5.359, 2.354, 23.469], [5.076, 1.866, 18.555], [2.204, 1.816, 18.639], [3.613, 8.898, 23.846], [0.31, 0.675, 18.555], [2.686, 2.981, 12.277], [1.86, 6.131, 22.079], [7.11, 6.457, 23.891], [0.279, 10.012, 20.204], [7.109, 5.016, 22.365], [1.86, 3.603, 21.884], [7.122, 2.234, 20.065], [5.362, 3.6, 21.882], [3.609, 10.266, 22.37], [3.68, 0.154, 16.029], [8.859, 8.851, 21.885], [3.5, 5.893, 18.29], [0.111, 6.457, 23.893], [5.358, 0.879, 22.081], [7.11, 1.208, 23.891], [9.308, 7.541, 17.677], [8.74, 3.58, 19.678], [2.475, 9.954, 13.748], [8.858, 2.354, 23.466], [3.611, 3.649, 23.84], [0.195, 7.378, 20.03], [1.862, 7.602, 23.471], [1.86, 0.881, 22.08], [0.109, 1.209, 23.893], [3.611, 6.455, 23.891], [3.568, 9.983, 20.079], [8.181, 2.372, 17.929], [3.551, 4.382, 20.169], [0.109, 10.268, 22.369], [3.61, 5.016, 22.365], [0.146, 6.103, 18.492], [7.598, 0.49, 16.358], [3.649, 0.419, 18.026], [5.493, 3.551, 19.759], [7.119, 4.758, 20.257], [1.76, 4.692, 18.191], [3.787, 7.363, 19.702], [5.36, 7.603, 23.467], [1.86, 2.354, 23.469], [0.109, 8.899, 23.844], [5.381, 8.641, 19.798], [4.194, 6.478, 16.603], [7.015, 10.031, 20.25], [8.859, 0.878, 22.078], [1.697, 3.437, 19.75], [5.358, 8.851, 21.882], [6.582, 7.966, 14.084], [6.87, 7.501, 19.303], [5.36, 6.128, 22.076], [8.9, 10.159, 18.297], [7.107, 8.9, 23.841], [1.837, 7.204, 18.122], [7.11, 3.65, 23.843], [1.617, 5.97, 14.812], [0.106, 3.65, 23.84], [0.109, 5.018, 22.366], [8.86, 7.603, 23.47], [8.86, 6.13, 22.079], [10.432, 9.081, 15.475], [6.914, 0.804, 18.644], [7.096, 7.802, 16.048], [2.193, 2.356, 14.776], [9.219, 2.243, 11.384], [9.934, 2.266, 13.541], [3.743, 5.822, 14.663], [4.419, 3.775, 14.138], [5.028, 9.177, 14.14], [7.08, 6.067, 17.601], [9.842, 6.204, 10.829], [8.349, 9.009, 14.276], [8.229, 2.96, 15.386], [3.504, 5.444, 12.249], [1.806, 9.869, 18.087], [5.762, 4.558, 12.428], [0.809, 0.782, 14.676], [1.691, 9.597, 11.619], [8.802, 8.492, 19.751], [5.837, 6.155, 13.928], [9.005, 4.901, 18.187]]}, "structure_after_r2SCAN": {"cell_angstrom": [10.5, 10.5, 29.0], "elements": "O O O O O O Si O Si Si Si O O O O O Si Si Si O O O O O O Si Si Si O O O Si O O O O Si O O O O Si O O O O Si Si O O Si Si O O Si O O O O O Si Si Si Si O O O Si O O O Si O O Hf O O Hf Hf Hf O O O Hf O O O O Hf O O O Hf O O Hf O O O O Hf O Hf O O Hf O O O O O O Hf Hf Hf O Hf Hf O O O Hf Hf O Hf O O O Hf O Hf O O O O O O O O Hf Hf O O Hf O O Gd O Gd O O Ca Ca O O O O Gd Gd Gd Gd O O", "tags": "0100011001001011101011011001110111101000011011110111000011000001101010102222111211211221221221212221112212222111221111111222111212112121212222111111111111111111111", "positions_angstrom": [[2.609, 7.785, 8.142], [10.081, 6.924, 13.363], [5.663, 5.964, 8.359], [4.306, 8.141, 6.194], [8.296, 1.01, 6.03], [7.483, 7.514, 12.252], [6.156, 1.791, 9.453], [8.242, 5.737, 7.354], [5.286, 4.387, 8.293], [8.323, 1.401, 16.532], [10.488, 8.053, 6.308], [6.395, 3.799, 7.283], [0.714, 4.817, 12.428], [2.153, 3.563, 5.574], [5.441, 3.329, 9.543], [1.431, 9.846, 9.017], [8.771, 3.191, 14.151], [8.825, 5.439, 5.868], [1.288, 8.22, 8.934], [3.838, 4.085, 7.631], [3.519, 9.299, 10.662], [10.133, 1.8, 19.67], [0.274, 1.742, 5.864], [7.485, 1.941, 10.294], [5.024, 4.262, 18.308], [6.728, 1.001, 6.361], [0.624, 3.317, 6.108], [9.808, 8.44, 13.98], [7.8, 6.89, 9.66], [-0.065, 0.487, 10.736], [6.477, 1.127, 7.988], [4.847, 9.685, 9.892], [5.162, 9.366, 18.192], [5.8, 5.958, 11.003], [4.253, 1.117, 13.799], [6.797, 8.0, 7.378], [0.866, 3.509, 9.256], [1.538, 8.068, 5.79], [9.853, 0.628, 8.058], [2.889, 5.972, 6.118], [6.051, 10.086, 5.937], [2.226, 4.354, 11.796], [1.371, 1.959, 9.238], [4.785, 4.361, 5.214], [5.168, 0.758, 10.21], [1.977, 4.327, 10.158], [3.283, 2.449, 13.86], [0.468, 0.622, 9.222], [9.567, 6.902, 5.57], [9.99, 3.82, 10.064], [3.811, 10.187, 14.501], [6.668, 7.282, 10.887], [9.976, 4.324, 5.538], [4.895, 9.647, 8.258], [7.15, 6.618, 8.171], [6.222, 2.207, 5.377], [9.908, 0.924, 16.632], [0.942, 7.691, 10.415], [7.487, 4.775, 5.105], [0.604, 3.731, 7.662], [3.409, 4.463, 6.097], [5.507, 8.925, 6.94], [6.265, 3.812, 5.663], [0.258, 5.485, 13.899], [6.029, 8.671, 10.383], [0.049, 7.833, 7.96], [9.56, 4.577, 14.514], [2.859, 7.511, 6.558], [7.769, 3.51, 12.904], [9.984, 9.557, 5.959], [10.397, 9.578, 13.046], [9.77, 0.587, 6.451], [8.59, 3.046, 21.897], [1.598, 8.297, 21.904], [6.841, 9.711, 22.382], [3.341, 0.651, 23.911], [-0.161, 4.239, 20.238], [8.504, 8.634, 16.503], [1.653, 8.031, 19.705], [5.092, 1.798, 23.485], [4.813, 1.364, 18.63], [1.946, 1.315, 18.724], [3.346, 8.342, 23.862], [0.081, 0.178, 18.627], [2.65, 2.84, 12.329], [1.594, 5.575, 22.094], [6.844, 5.902, 23.906], [0.033, 9.492, 20.227], [6.842, 4.461, 22.38], [1.593, 3.048, 21.899], [6.87, 1.713, 20.101], [5.096, 3.044, 21.898], [3.342, 9.71, 22.385], [3.448, -0.11, 16.089], [8.592, 8.295, 21.9], [3.269, 5.388, 18.38], [-0.156, 5.902, 23.908], [5.091, 0.324, 22.096], [6.843, 0.652, 23.906], [9.163, 7.101, 17.638], [8.475, 3.107, 19.697], [2.406, 9.831, 13.736], [8.592, 1.799, 23.482], [3.344, 3.093, 23.856], [-0.037, 6.853, 20.033], [1.595, 7.046, 23.486], [1.593, 0.325, 22.096], [-0.158, 0.653, 23.909], [3.344, 5.9, 23.907], [3.314, 9.465, 20.118], [7.89, 1.942, 17.987], [3.286, 3.896, 20.196], [-0.157, 9.712, 22.384], [3.343, 4.461, 22.38], [-0.085, 5.602, 18.496], [7.375, 0.078, 16.395], [3.4, -0.05, 18.105], [5.238, 3.031, 19.799], [6.85, 4.228, 20.296], [1.519, 4.192, 18.219], [3.524, 6.86, 19.769], [5.094, 7.047, 23.482], [1.593, 1.798, 23.484], [-0.158, 8.343, 23.86], [5.113, 8.147, 19.813], [4.111, 6.101, 16.784], [6.738, 9.507, 20.262], [8.593, 0.322, 22.094], [1.424, 2.95, 19.779], [5.091, 8.296, 21.897], [6.471, 7.812, 14.098], [6.561, 6.991, 19.261], [5.094, 5.573, 22.092], [8.659, 9.694, 18.331], [6.84, 8.344, 23.856], [1.623, 6.7, 18.153], [6.843, 3.095, 23.858], [1.448, 5.743, 14.876], [-0.16, 3.094, 23.855], [-0.158, 4.462, 22.381], [8.593, 7.047, 23.485], [8.594, 5.574, 22.094], [10.338, 8.713, 15.512], [6.652, 0.316, 18.682], [6.95, 7.488, 16.025], [2.032, 2.175, 14.804], [9.175, 2.23, 11.414], [9.779, 2.016, 13.628], [3.607, 5.768, 14.753], [4.255, 3.687, 14.243], [4.911, 9.012, 14.217], [6.722, 5.608, 17.497], [9.78, 6.19, 10.916], [8.254, 8.769, 14.33], [8.047, 2.607, 15.478], [3.345, 5.353, 12.311], [1.574, 9.38, 18.118], [5.601, 4.417, 12.43], [0.669, 0.538, 14.764], [1.649, 9.548, 11.624], [8.525, 7.944, 19.748], [5.714, 6.022, 13.917], [8.725, 4.48, 18.242]]}, "run_times": ["melt and quench of 2 cells with the learned potential PET-MAD, 64 runs (163 atoms): 2,271 to 5,568 s each on 4 vCPUs (AMD EPYC, Intel Xeon).", "r²SCAN relaxation in VASP, 127 runs (163 atoms): 936 to 10,244 s each on 16 vCPUs (AMD EPYC, Intel Xeon).", "HSE06 single point in VASP, 4 runs (163 atoms): 1,462 to 2,427 s each on 16 vCPUs (AMD EPYC, Intel Xeon)."]}